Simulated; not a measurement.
{"formula": "La2PtCuSn4", "space_group": "Amm2", "property": "optical response and colour of a metal", "method": {"name": "r²SCAN", "program": "dft", "known_error": "In our tests on 21 metals, its reflectance near 633 nm missed the measured one by 4 percentage points in the median, but by 19 to 28 in copper, TiN and AuAl₂, and in an earlier test by 38 in VN."}, "notes": ["The spectrum is that of independent particles, without local fields or spin–orbit coupling. The free electrons' damping isn't calculated, but taken as 0.1 eV. The transitions between bands are smeared by 0.1 eV, and their lifetimes, which would smooth peaks and dips, are left out.", "A reflectance is a flat surface's at normal incidence, and the colour is that of its mirror reflection in daylight. They and ε are means over polarisations. The film is free-standing and has that mean ε, and the sunlight is AM1.5G. The sphere is far smaller than the wavelength, and a value for a range is a mean over photon energy.", "r²SCAN misplaces the f levels of La, so the transitions from or to them are unreliable.", "The lowest plasmon is taken as the first energy at which ε₁ rises through zero with an ε₂ under 2, or under 5 if that zero is sharp. The strongest peak of energy loss can lie far higher. Over 8 eV ε₁ often grazes zero, so the plasmon can be many eV wide, and another zero could have counted. Its energy hasn't been tested against measurement."], "values": {"unscreened_plasma_energy_of_free_electrons_eV": 2.97, "least_unscreened_plasma_energy_over_polarisations_eV": 2.35, "polarisation_of_plasmon_and_onset": "along b", "lowest_plasmon_eV": 13.16, "interband_onset_eV": null, "reflectance_percent": {"450 nm": 51, "550 nm": 51, "633 nm": 55, "650 nm": 56}, "permittivity_at_633_nm": {"ε1": -1.3, "ε2": 20}, "interband_ε2": {"0.5 eV": 51, "0.75 eV": 40, "1 eV": 37, "1.25 eV": 33, "1.5 eV": 26, "2 eV": 19, "3 eV": 15, "5 eV": 9.0}, "plasmonic_quality_−ε1/ε2_at_633_nm": 0.06, "colour_CIELAB": {"L*": 77, "a*": 3, "b*": 1, "C*": 3}, "sunlight_absorbed_by_an_opaque_piece_percent": 43, "daylight_through_a_10_nm_film_percent": 25, "width_of_hyperbolic_range_eV": 0.0, "absorption_of_a_small_sphere_in_water_um2_per_um3": {"400 to 700 nm": 15, "700 to 1350 nm": 4.8}, "mean_interband_ε2_from_800_to_2500_nm": 36}, "structure": {"cell": {"a": 4.63, "b": 4.544, "c": 18.945}, "sites": [["La", "2a", 0, 0, 0], ["La", "2b", 0.5, 0, 0.2159], ["Pt", "2a", 0, 0, 0.7898], ["Cu", "2b", 0.5, 0, 0.435], ["Sn", "2a", 0, 0, 0.3638], ["Sn", "2a", 0, 0, 0.6525], ["Sn", "2b", 0.5, 0, 0.5676], ["Sn", "2b", 0.5, 0, 0.8621]], "relaxed_in": "r²SCAN", "starting_structure": "a calculated one from the Open Quantum Materials Database"}, "ground_state": {"method": "r²SCAN", "program": "dft", "energy_above_hull_meV_per_atom": 9, "magnetic_order": "none"}, "notes_on_the_results": {"notes": ["The free electrons' plasma energy is 2.97 eV (3.0 along a, 3.4 along b and 2.4 along c). The plasmon is given for light polarised along b, where the crystal conducts best. That polarisation's ε₁ first rises through zero at 0.64 eV, but with an ε₂ of 40 that is too damped to count as a plasmon. The lowest zero that is sharp, or has little loss, is the plasmon at 13.16 eV.", "For light polarised along b, the ε₂ of the transitions between bands is already over 1 at 0.3 eV, the lowest energy that is looked at, so no onset is given. A clear window, in which it stays under 1 just above the plasmon, is looked for only where the plasmon lies under 5 eV.", "At 633 nm, by axis, ε is −6.0 + 20i along a, −0.75 + 19i along b and 2.9 + 21i along c. Depending on the polarisation, it reflects 60% along a, 54% along b and 52% along c, a contrast of 8 points.", "The absorption of a small sphere of it in water has no strong, clear peak between 0.5 and 5 eV, but rises to 56 μm² per μm³ by 5 eV. The sphere's plasmon needs ε₁ near −3.5 and a small ε₂.", "From 1.10 eV to 3.15 eV, ε₁ is negative for one polarisation and positive for another, and that is the widest of several such stretches. But to count as hyperbolic it has to be larger in size than ε₂ in both, and no such range is 0.05 eV wide. Within that stretch it comes nearest at 1.36 eV, where ε is −8.1 + 35i along a, −2.7 + 27i along b and 9.1 + 26i along c."]}, "run_times": {"this_property": ["r²SCAN single point with independent-particle optics (8 atoms, 320 k-points, 160-point k-mesh for the optics, 143 bands, k·p interpolation between the k-points): 2.1 min on 4 vCPUs (AMD EPYC)."]}}